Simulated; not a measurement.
{"formula": "EuIrIn4", "space_group": "Cmcm", "property": "orbital make-up of the electronic states", "method": {"name": "r²SCAN, with Löwdin's projections of the states", "program": "our DFT code", "known_error": "In our tests on 61 crystals, our DFT code and VASP agreed within 0.05 eV on a centre and 1 point on a share nine times in ten, but another choice of orbitals often changes a share by 10 to 60% of itself, and typically moves a centre by 0.1 eV, or by 0.3 for an early metal's d and 0.7 for a metal's p."}, "notes": ["Our DFT code projects the states on free atoms' orbitals, made orthogonal by Löwdin's method, and our own script averages over energy, so counts and shares are approximate.", "A shell's centre is the mean energy of the middle 80% of its filled states, over all its element's atoms, and its marks are the means around their 10% and 90% points. Its count includes its share of the bonds, so a formally empty shell has one too.", "Energies are from the Fermi level, and states are counted down to −12 eV, or −17 for Eu 5d, In 5s and In 5p. A shell may have gaps between its marks, so its centre is a mean and needn't be a level. Weight in a distant band can pull a mark far out, and the centre too.", "Densities of states are of both spins, and are converged to about 5%, except beside narrow peaks and in dips. Those at the Fermi level are averaged over about 0.1 eV, so beside a steep edge they take in its tail.", "The rest of the states lies in shells that aren't named, such as most elements' outer s, or in no orbital, as between the atoms. Most metals' empty p shells aren't projected on, so their neighbours' counts and shares take in part of that weight.", "The d shell of Eu is wide enough to take in part of the neighbours' states, so its weight in the filled states and at the Fermi level can be too high.", "These states are calculated without spin–orbit coupling, which would split Eu 4f, In 5p and Ir 5d.", "The remaining notes are on the crystal's structure and ground state.", "A real form can lie above another if it is made at high pressure or temperature. DFT can also misrank two forms, as r²SCAN puts rutile above anatase, and hcp Co above bcc.", "r²SCAN puts Eu's filled 4f levels too high, which narrows the gap of a compound of divalent Eu or closes it, and its volume can be 5% too small.", "r²SCAN can choose the wrong magnetic order in a metal."], "caution": "The crystal's structure or ground state is in some doubt; see the notes after the results.", "values": {"filled_shells": {"Eu 5d": {"electrons_per_atom": 1.8, "centre_eV": -2.63, "lower_mark_eV": -6.8, "upper_mark_eV": -0.3}, "Eu 4f": {"electrons_per_atom": 6.8, "centre_eV": -0.34, "lower_mark_eV": -0.5, "upper_mark_eV": -0.2}, "Ir 5d": {"electrons_per_atom": 8.2, "centre_eV": -2.31, "lower_mark_eV": -4.0, "upper_mark_eV": -1.0}, "In 5s": {"electrons_per_atom": 1.1, "centre_eV": -5.53, "lower_mark_eV": -8.5, "upper_mark_eV": -2.0}, "In 5p": {"electrons_per_atom": 1.9, "centre_eV": -3.02, "lower_mark_eV": -7.1, "upper_mark_eV": -0.5}}, "states_at_the_fermi_level_per_eV_per_atom": 0.5, "mean_states_per_eV_per_atom_in_ranges_from_the_fermi_level": {"−1.5 to 0 eV": 1.32, "−0.3 to 0 eV": 1.62, "0 to 0.3 eV": 0.4, "0 to 1.5 eV": 0.33}, "shares_at_the_fermi_level_percent": {"In 5p": 38, "Eu 4f": 25, "Ir 5d": 14, "Eu 5d": 14, "In 5s": 6, "the rest": 4}, "states_at_the_fermi_level_per_eV_per_atom_of_its_element": {"Eu 5d": 0.42, "Eu 4f": 0.75, "Ir 5d": 0.42, "In 5s": 0.045, "In 5p": 0.28}}, "structure": {"cell": {"a": 4.493, "b": 17.055, "c": 7.422}, "sites": [["Eu", "4c", 0, 0.3744, 0.25], ["Ir", "4c", 0, 0.7253, 0.25], ["In", "4a", 0, 0, 0], ["In", "4c", 0, 0.5693, 0.25], ["In", "8f", 0, 0.1853, 0.0483]], "relaxed_in": "r²SCAN", "starting_structure": "a measured one from the Crystallography Open Database"}, "ground_state": {"method": "r²SCAN", "program": "our DFT code", "energy_above_hull_meV_per_atom": 12, "magnetic_order": "antiferromagnetic"}, "notes_on_the_results": {"notes": ["Within 1.5 eV of the Fermi level the density of states, per eV and atom and averaged over about 0.1 eV, is highest (4.79) at −0.35 eV. It stays above half of that from −0.47 to −0.23 eV. Within 1.5 eV of the Fermi level it is lowest (0.28) at +1.05 eV.", "The remaining notes are on the crystal's structure and ground state.", "Another structure of this formula, one built by analogy with a form of CaIrIn₄, in space group Pmma, lies 7 meV per atom below the crystal.", "Spin–orbit coupling takes the ground state's density of states at the Fermi level from 0.50 to 0.66 per eV per atom. So large a change may come from a sharp peak, and is then unreliable."]}, "run_times": {"this_property": ["Our DFT code, r²SCAN single point with density of states (24 atoms, 80 k-points, 576-point k-mesh for the density of states, spin-polarised): 3.4 min on 16 vCPUs (AMD EPYC)."]}}